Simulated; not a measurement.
{"material": "amorphous SiO₂/largely crystalline HfO₂ with an oxide layer of 75% Al and 25% Ti", "family": "dipole layers between amorphous silica and largely crystalline hafnia", "design": {"dopant": "Al", "codopant": "Ti", "share": 25}, "added_cations_1e14_per_cm2": {"Al": 5.44, "Ti": 1.81}, "method": "Learned potentials made this structure. NEP89 quenched the two films, and PET-MAD relaxed them, and then, with every mass set to 25 u, melted the middle of the stack at 5000 K, held it at 3200 K for 4.5 ps, cooled it to 1400 K in 9 ps and then to 100 K, and relaxed it. r²SCAN at 500 eV (PAW, Γ point, dipole correction) then relaxed it for up to 12 steps, towards 0.12 eV/Å. Atoms tagged 0 stayed where the potentials put them, and those tagged 2 moved as one body. The undoped stacks' and crystalline oxides' values were calculated beforehand in the DFT code, with the same PAW files. A threshold shift is the vacuum step of a blank, which is the same stack with a layer of HfO₂, less this stack's.", "check_against_measurements": "This method missed its check: for six elements, differences between mean shifts were 0.32 V off, where 0.25 was allowed and predicting no change gives 0.44. That supports a large change's direction, and not its size. The other quantities are unchecked. Measured with Al alone, in other stacks: +40 mV for each 10¹⁴/cm² (Suarez-Segovia et al., IEEE Electron Device Letters), and +0.12 V for 0.56 nm of its oxide (Zheng et al., IEEE Transactions on Electron Devices, 2022). Measured with Ti alone, in other stacks: about +0.25 V for 1 nm of its oxide (Maeng et al., Applied Physics Letters 96, 082905, 2010).", "limits": "There is no silicon channel, gate metal or fixed charge, and the layer was put at the interface by hand. The potentials have no explicit long-range electrostatics. PET-MAD's energies favour large dipoles more than r²SCAN's do, so it probably exaggerates differences between layers. The slab's free faces can set its gap. The melt's height is fixed by an assumed volume for each oxide, which the added thickness mostly repeats.", "note": "This is one small glass. Its step scatters from glass to glass by 0.6 to 1.2 V, depending on the layer, so only the mean of many is a prediction. A state's shares are as the DFT code divides it among the atoms, and another division would give other shares.", "zero_of_the_shifts": "The blank only adds HfO₂ to HfO₂, which should shift nothing, yet its vacuum step lies 0.26 ± 0.05 V from that of the stack with no layer, for an unknown cause. So the zero of these shifts is unsure by about that much, and those from the blank were mostly more negative than the measured ones.", "threshold_shift_of_all_cells_V": {"mean": 0.167, "standard_error": 0.069, "cells": 128, "mean_from_the_stack_with_no_layer": 0.431}, "r2SCAN": {"vacuum_step_hafnia_less_silica_eV": -0.597, "slab_gap_eV": 3.011, "highest_filled_state_shares": {"Si": 0.0, "O": 0.95, "Hf": 0.05, "Al": 0.0, "Ti": 0.0}, "lowest_empty_state_shares": {"Si": 0.0, "O": 0.2, "Hf": 0.03, "Al": 0.01, "Ti": 0.75}, "threshold_shift_V": -0.796, "largest_force_left_eV_per_angstrom": 0.109, "dopants": {"Al": {"effective_coordination_number": 4.08, "oxygen_bond_angstrom": 1.79, "share_of_its_oxygens_on_Si": 0.35, "share_of_its_oxygens_on_Hf": 0.55}, "Ti": {"effective_coordination_number": 3.85, "oxygen_bond_angstrom": 1.858, "share_of_its_oxygens_on_Si": 0.0, "share_of_its_oxygens_on_Hf": 0.78}}, "Si_O_Si_bridges": 44, "oxygens_on_one_Si": 8, "O_O_bonds": 0}, "structure_from_the_learned_potentials": {"cell_angstrom": [10.5, 10.5, 28.0], "elements": "Si O O O O O O O O O Si Si O Si O O O O O Si O O Si Si Si O O Si O O O O O Si Si Si Si O O O Si O Si O O Si O Si O O O O O O O Si Si O O Si O Si Si O O Si O O O O O Si Hf Hf O Hf Hf O O O Hf O Hf O O O O O O O O O O O Hf Hf O O O O O O O O O O O Hf O O O Hf O Hf Hf O Hf O O Hf O Hf Hf O O Hf O O Hf O O Hf Hf O Hf O O O Hf O Hf O O Hf O Al Al O Al Al O O O O O Al O O Ti O Ti O Al O O", "tags": "010010000000111110100001100110100011110101010110101010110010011000011110111212122212222222211122112221121221121212111212122211122111212111121221111111111111111111111", "positions_angstrom": [[1.001, 0.464, 6.048], [0.856, 9.046, 9.608], [0.733, 9.462, 5.421], [10.414, 1.648, 5.706], [2.912, 8.918, 11.975], [9.079, 9.995, 8.385], [3.467, 5.588, 7.26], [7.79, 6.24, 5.06], [2.524, 7.428, 5.435], [0.857, 7.606, 7.373], [3.625, 1.691, 6.511], [9.263, 5.832, 5.642], [0.812, 10.414, 12.426], [4.316, 9.538, 11.563], [6.631, 1.941, 12.384], [6.134, 4.041, 11.203], [7.246, 6.535, 11.416], [1.061, 4.887, 7.609], [1.015, 2.366, 11.49], [0.24, 6.236, 8.002], [2.949, 3.075, 6.998], [9.174, 3.035, 7.739], [0.988, 7.881, 5.77], [7.594, 4.974, 11.181], [2.807, 5.48, 10.697], [4.939, 6.402, 5.112], [7.831, 2.153, 5.682], [0.023, 1.121, 11.703], [10.475, 6.554, 9.572], [4.55, 7.909, 7.192], [5.121, 1.832, 10.017], [6.599, 3.22, 7.739], [0.977, 0.293, 7.654], [2.572, 4.368, 7.872], [6.385, 2.371, 10.864], [0.082, 10.292, 8.934], [0.957, 7.617, 10.341], [7.396, 8.988, 10.246], [10.41, 6.859, 5.05], [5.369, 8.19, 11.852], [3.802, 6.824, 6.227], [7.704, 2.307, 9.937], [9.294, 2.764, 6.116], [8.066, 4.744, 9.627], [5.089, 1.95, 5.844], [6.484, 7.743, 10.711], [2.985, 4.411, 9.451], [7.906, 3.385, 8.717], [9.24, 1.415, 12.585], [3.947, 0.714, 7.745], [1.338, 3.468, 13.797], [9.305, 6.053, 7.267], [10.257, 0.797, 10.132], [6.349, 5.993, 7.222], [2.428, 6.938, 10.098], [1.86, 3.456, 12.269], [7.565, 9.588, 8.716], [6.233, 4.165, 5.285], [0.648, 7.819, 11.921], [6.339, 5.727, 5.615], [6.504, 0.295, 8.49], [4.968, 0.548, 9.01], [1.459, 8.994, 12.744], [2.498, 0.951, 5.6], [7.126, 8.416, 7.697], [6.422, 2.822, 6.152], [9.533, 4.225, 5.39], [8.432, 4.564, 12.472], [5.646, 7.127, 9.487], [4.084, 5.744, 11.731], [4.464, 9.812, 9.956], [5.906, 7.376, 7.927], [3.866, 1.155, 16.799], [6.87, 5.558, 17.69], [8.605, 1.141, 16.78], [8.785, 6.956, 22.521], [7.026, 0.062, 16.359], [1.782, 8.21, 20.937], [3.308, 1.746, 18.741], [1.785, 0.235, 21.132], [3.534, 9.622, 21.421], [5.284, 8.21, 20.939], [3.269, 8.936, 15.51], [0.037, 5.806, 22.945], [3.534, 2.999, 22.892], [8.784, 5.483, 21.135], [0.034, 8.246, 22.894], [5.283, 2.96, 20.936], [7.03, 2.998, 22.891], [7.034, 8.248, 22.896], [3.536, 0.559, 22.945], [2.974, 7.74, 17.142], [5.352, 4.348, 17.0], [5.053, 9.754, 17.051], [3.535, 4.371, 21.421], [0.034, 9.621, 21.423], [0.743, 1.531, 18.847], [7.118, 9.359, 19.206], [0.035, 2.998, 22.89], [7.033, 0.559, 22.95], [1.785, 2.961, 20.936], [0.139, 4.341, 19.348], [5.5, 6.907, 18.244], [3.535, 5.808, 22.948], [0.151, 9.575, 19.262], [8.784, 8.21, 20.939], [5.286, 0.235, 21.131], [10.061, 5.326, 17.722], [3.164, 3.023, 16.253], [5.283, 5.485, 21.132], [8.686, 3.202, 14.768], [7.034, 9.621, 21.425], [3.376, 9.365, 19.343], [1.786, 6.955, 22.519], [5.238, 8.724, 18.757], [2.263, 10.408, 17.034], [5.139, 3.126, 18.808], [8.783, 0.234, 21.136], [4.053, 0.385, 14.938], [5.285, 1.706, 22.519], [6.699, 4.264, 19.274], [8.784, 1.706, 22.521], [5.284, 6.956, 22.521], [7.033, 5.809, 22.945], [3.515, 4.311, 19.295], [1.75, 3.24, 18.704], [7.412, 6.224, 15.788], [0.035, 0.558, 22.946], [1.786, 1.708, 22.519], [1.682, 8.811, 14.321], [0.333, 7.22, 18.328], [1.555, 4.265, 15.54], [7.033, 4.372, 21.42], [3.183, 5.324, 15.029], [0.035, 4.372, 21.42], [8.874, 7.27, 14.025], [5.506, 5.344, 13.731], [10.37, 5.466, 15.583], [9.008, 8.452, 18.72], [1.787, 5.486, 21.129], [8.717, 5.386, 14.388], [3.53, 8.249, 22.891], [8.784, 2.96, 20.937], [2.204, 6.886, 18.632], [4.888, 2.967, 14.066], [7.92, 7.943, 15.325], [4.751, 6.826, 13.065], [6.808, 1.213, 14.691], [5.25, 1.188, 13.783], [4.812, 4.14, 12.556], [1.583, 4.942, 11.613], [4.779, 0.252, 12.408], [3.432, 3.225, 12.029], [8.491, 6.515, 18.474], [8.449, 8.805, 16.848], [8.01, 2.031, 13.605], [5.71, 1.696, 17.485], [0.356, 3.213, 16.887], [4.574, 4.292, 15.334], [6.823, 9.185, 14.959], [1.701, 0.093, 18.811], [8.452, 4.188, 17.244], [9.124, 2.735, 16.461], [1.768, 5.204, 17.589], [4.295, 7.84, 14.34]]}, "structure_after_r2SCAN": {"cell_angstrom": [10.5, 10.5, 28.0], "elements": "Si O O O O O O O O O Si Si O Si O O O O O Si O O Si Si Si O O Si O O O O O Si Si Si Si O O O Si O Si O O Si O Si O O O O O O O Si Si O O Si O Si Si O O Si O O O O O Si Hf Hf O Hf Hf O O O Hf O Hf O O O O O O O O O O O Hf Hf O O O O O O O O O O O Hf O O O Hf O Hf Hf O Hf O O Hf O Hf Hf O O Hf O O Hf O O Hf Hf O Hf O O O Hf O Hf O O Hf O Al Al O Al Al O O O O O Al O O Ti O Ti O Al O O", "tags": "010010000000111110100001100110100011110101010110101010110010011000011110111212122212222222211122112221121221121212111212122211122111212111121221111111111111111111111", "positions_angstrom": [[1.001, 0.464, 6.048], [0.871, 9.041, 9.579], [0.733, 9.462, 5.421], [10.414, 1.648, 5.706], [2.943, 8.876, 11.948], [9.079, 9.995, 8.385], [3.467, 5.588, 7.26], [7.79, 6.24, 5.06], [2.524, 7.428, 5.435], [0.857, 7.606, 7.373], [3.625, 1.691, 6.511], [9.263, 5.832, 5.642], [0.926, 10.453, 12.402], [4.337, 9.51, 11.533], [6.675, 1.893, 12.343], [6.144, 4.014, 11.172], [7.247, 6.511, 11.412], [1.061, 4.887, 7.609], [0.978, 2.406, 11.428], [0.24, 6.236, 8.002], [2.949, 3.075, 6.998], [9.174, 3.035, 7.739], [0.988, 7.881, 5.77], [7.602, 4.956, 11.157], [2.813, 5.49, 10.673], [4.939, 6.402, 5.112], [7.831, 2.153, 5.682], [0.057, 1.111, 11.684], [10.469, 6.559, 9.568], [4.55, 7.909, 7.192], [5.131, 1.828, 10.0], [6.599, 3.22, 7.739], [0.977, 0.293, 7.654], [2.572, 4.368, 7.872], [6.406, 2.351, 10.842], [0.085, 10.283, 8.926], [0.963, 7.621, 10.324], [7.414, 8.975, 10.239], [10.41, 6.859, 5.05], [5.393, 8.182, 11.833], [3.802, 6.824, 6.227], [7.727, 2.299, 9.922], [9.294, 2.764, 6.116], [8.056, 4.752, 9.599], [5.089, 1.95, 5.844], [6.506, 7.73, 10.705], [2.994, 4.408, 9.442], [7.906, 3.385, 8.717], [9.268, 1.336, 12.57], [3.947, 0.714, 7.745], [1.346, 3.464, 13.744], [9.305, 6.053, 7.267], [10.265, 0.775, 10.127], [6.349, 5.993, 7.222], [2.426, 6.937, 10.06], [1.847, 3.473, 12.216], [7.565, 9.588, 8.716], [6.233, 4.165, 5.285], [0.656, 7.846, 11.897], [6.339, 5.727, 5.615], [6.504, 0.295, 8.49], [4.967, 0.539, 9.005], [1.494, 8.994, 12.723], [2.498, 0.951, 5.6], [7.126, 8.416, 7.697], [6.422, 2.822, 6.152], [9.533, 4.225, 5.39], [8.471, 4.518, 12.409], [5.661, 7.118, 9.485], [4.089, 5.747, 11.706], [4.467, 9.788, 9.925], [5.906, 7.376, 7.927], [3.973, 1.11, 16.718], [6.968, 5.522, 17.578], [8.715, 1.085, 16.676], [8.897, 6.901, 22.398], [7.142, -0.009, 16.274], [1.894, 8.155, 20.814], [3.422, 1.705, 18.64], [1.897, 0.18, 21.008], [3.646, 9.567, 21.297], [5.396, 8.155, 20.816], [3.321, 8.903, 15.465], [0.15, 5.751, 22.821], [3.646, 2.944, 22.769], [8.897, 5.428, 21.012], [0.146, 8.191, 22.77], [5.395, 2.905, 20.812], [7.142, 2.943, 22.768], [7.146, 8.194, 22.773], [3.648, 0.504, 22.822], [3.028, 7.691, 17.086], [5.479, 4.278, 16.891], [5.142, 9.689, 16.929], [3.647, 4.316, 21.297], [0.146, 9.566, 21.3], [0.848, 1.482, 18.721], [7.223, 9.322, 19.069], [0.147, 2.943, 22.766], [7.146, 0.504, 22.827], [1.897, 2.906, 20.812], [0.242, 4.283, 19.243], [5.596, 6.863, 18.124], [3.647, 5.753, 22.824], [0.247, 9.532, 19.142], [8.896, 8.155, 20.816], [5.398, 0.18, 21.008], [10.151, 5.283, 17.641], [3.263, 2.988, 16.176], [5.395, 5.43, 21.009], [8.761, 3.158, 14.698], [7.146, 9.566, 21.302], [3.495, 9.333, 19.229], [1.898, 6.9, 22.396], [5.344, 8.673, 18.647], [2.362, 10.368, 16.94], [5.261, 3.075, 18.71], [8.896, 0.179, 21.013], [4.101, 0.351, 14.857], [5.397, 1.651, 22.396], [6.81, 4.23, 19.157], [8.896, 1.652, 22.397], [5.396, 6.901, 22.398], [7.145, 5.754, 22.822], [3.637, 4.262, 19.178], [1.86, 3.19, 18.608], [7.506, 6.196, 15.671], [0.147, 0.504, 22.823], [1.898, 1.653, 22.395], [1.712, 8.78, 14.294], [0.412, 7.164, 18.275], [1.649, 4.245, 15.481], [7.145, 4.317, 21.297], [3.266, 5.298, 14.951], [0.148, 4.317, 21.296], [8.998, 7.2, 13.909], [5.552, 5.308, 13.664], [10.476, 5.444, 15.522], [9.104, 8.403, 18.609], [1.899, 5.431, 21.006], [8.822, 5.332, 14.321], [3.642, 8.194, 22.767], [8.896, 2.905, 20.814], [2.276, 6.841, 18.584], [4.918, 2.933, 13.964], [8.048, 7.904, 15.194], [4.802, 6.797, 13.038], [6.839, 1.203, 14.656], [5.3, 1.156, 13.721], [4.812, 4.127, 12.506], [1.577, 4.966, 11.581], [4.796, 0.246, 12.343], [3.416, 3.242, 11.975], [8.578, 6.475, 18.364], [8.561, 8.74, 16.727], [8.047, 1.986, 13.569], [5.817, 1.62, 17.408], [0.452, 3.169, 16.8], [4.647, 4.241, 15.264], [6.974, 9.167, 14.816], [1.796, 0.038, 18.708], [8.549, 4.146, 17.135], [9.226, 2.684, 16.379], [1.863, 5.164, 17.514], [4.348, 7.81, 14.299]]}, "run_times": ["melt and quench of 2 cells with the learned potential PET-MAD, 64 runs (165 atoms): 2,324 to 6,083 s each on 4 vCPUs (AMD EPYC, Intel Xeon).", "r²SCAN relaxation, 128 runs (165 atoms): 109 to 715 s each on 16 vCPUs (AMD EPYC, Intel Xeon).", "HSE06 single point, 4 runs (165 atoms): 461 to 932 s each on 16 vCPUs (AMD EPYC, Intel Xeon)."]}